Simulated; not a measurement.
{"formula": "Sc2NiAu", "space_group": "Fm-3m", "property": "relaxed structure and formation energy", "method": {"name": "r²SCAN", "program": "our DFT code", "known_error": "On alloys and other crystals with few anions or none in our tests, it missed measured formation enthalpies by 0.05 eV per atom and volumes by 1.5% on average. Its competing phases and elements may have used any of our builds. Put on one zero, their energies agreed within 0.13 meV per atom in nine of ten, but about one magnetic run in fifty ended in another state."}, "notes": ["A learned potential took the relaxation's first steps, and DFT finished it. No distortion of lower symmetry was looked for, except any that an order of spins or orbitals brings, so the crystal may be unstable against one.", "The values with spin–orbit coupling rest on a further run, with no atom moved. All the others leave it out. In our tests on six compounds, our DFT code and VASP differed by 0.01 eV per atom on average in the coupling's effect on the formation energy.", "The hull is built from a list of measured and predicted phases of these elements, in the same method. Most of those were relaxed by a learned potential and then loosely by DFT, which in a few left the potential's cell as it was.", "In our tests the cohesive energies of 22 transition metals missed by 0.4 eV per atom on average, and a compound carries its elements' errors in proportion.", "The states at the Fermi level are averaged over about 0.1 eV.", "The formation energy is relative to hcp Sc (ferromagnetic in r²SCAN, unlike the real metal; the moments lower that metal by about 40 meV per Sc atom), ferromagnetic fcc Ni and fcc Au.", "Our list of phases has no other structure of this formula, so none was compared."], "structure": {"cell": {"a": 6.556}, "sites": [["Sc", "8c", 0.25, 0.25, 0.25], ["Ni", "4a", 0, 0, 0], ["Au", "4b", 0.5, 0.5, 0.5]], "relaxed_in": "r²SCAN", "before_relaxation": {"source": "a calculated one from the Alexandria database", "space_group": "Fm-3m", "cell": {"a": 6.606}, "sites": [["Sc", "8c", 0.25, 0.25, 0.25], ["Ni", "4a", 0, 0, 0], ["Au", "4b", 0.5, 0.5, 0.5]]}}, "values": {"formation_energy_eV_per_atom": -0.621, "energy_above_hull_meV_per_atom": 45, "cohesive_energy_eV_per_atom": 4.65, "band_gap_eV": 0.0, "states_at_fermi_level_per_eV_per_atom": 0.7, "unenhanced_sommerfeld_coefficient_mJ_per_K2_per_mol_of_atoms": 1.66, "density_g_per_cm3": 8.14, "volume_Å3_per_atom": 17.61, "magnetic_order": "none", "formation_energy_with_spin_orbit_eV_per_atom": -0.645, "band_gap_with_spin_orbit_eV": 0.0, "states_at_fermi_level_with_spin_orbit_per_eV_per_atom": 0.66, "dimensions_of_bonding": 3, "is_polar": false, "nearest_neighbours_Å": {"Sc–Au": 2.84, "Sc–Ni": 2.84}, "neighbours": {"Sc": "4 Ni at 2.84 Å, 4 Au at 2.84 Å and 6 Sc at 3.28 Å", "Ni": "8 Sc at 2.84 Å and 6 Au at 3.28 Å", "Au": "8 Sc at 2.84 Å and 6 Ni at 3.28 Å"}, "lowest_mixture_of_other_formulas": [{"formula": "Sc2Au", "space_group": "Pnma", "share_of_atoms": 0.375, "formation_energy_eV_per_atom": -0.715, "structure_is_from": "the Materials Project"}, {"formula": "ScNi2", "space_group": "Fd-3m", "share_of_atoms": 0.375, "formation_energy_eV_per_atom": -0.488, "structure_is_from": "the Materials Project"}, {"formula": "ScAu", "space_group": "Cmcm", "share_of_atoms": 0.25, "formation_energy_eV_per_atom": -0.86, "structure_is_by_analogy": true}], "energy_above_that_mixture_meV_per_atom": 45}, "notes_on_the_results": {"notes": ["The ScAu in the mixture lies 5 meV per atom below a measured form, which is in space group Pm-3m (COD 1510291).", "The relaxed crystal is itself among the listed phases, one built by analogy.", "No lower state came from starting with parallel or opposed spins."]}, "run_times": {"relaxation_and_ground_state": ["The learned potential PET-OMat, first guess at the structure, which DFT may not use (4 atoms): 8 s on 4 vCPUs (AMD EPYC).", "Our DFT code, r²SCAN single point, 13 runs: from 5 s (4 atoms, 432 k-points, light settings) to 33 s (8 atoms, 256 k-points, spin-polarised, light settings) on 4 vCPUs (Intel Xeon), summing to 3.1 min.", "Our DFT code, r²SCAN relaxation, 2 runs (4 atoms): 6 s (8×8×8 k-mesh, 3 steps) and 25 s (14×14×14 k-mesh, 4 steps) on 4 vCPUs (Intel Xeon).", "Our DFT code, r²SCAN single point with band energies (4 atoms, 9×9×9 k-mesh, bands at 108 k-points): 8 s on 4 vCPUs (Intel Xeon).", "Our DFT code, r²SCAN single point with density of states (4 atoms, 2,000 k-points): 10 s on 4 vCPUs (Intel Xeon).", "Our DFT code, r²SCAN+SOC single point with density of states (4 atoms, 2,000 k-points): 10 s on 16 vCPUs (Intel Xeon).", "Together these used 19 vCPU-minutes."]}}